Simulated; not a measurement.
{"formula": "ThCr4Al8", "space_group": "I4/mmm", "property": "orbital make-up of the electronic states", "method": {"name": "r²SCAN, with Löwdin's projections of the states", "program": "our DFT code", "known_error": "In our tests on 61 crystals, our DFT code and VASP agreed within 0.05 eV on a centre and 1 point on a share nine times in ten, but another choice of orbitals often changes a share by 10 to 60% of itself, and typically moves a centre by 0.1 eV, or by 0.3 for an early metal's d and 0.7 for a metal's p."}, "notes": ["Our DFT code projects the states on free atoms' orbitals, made orthogonal by Löwdin's method, and our own script averages over energy, so counts and shares are approximate.", "A shell's centre is the mean energy of the middle 80% of its filled states, over all its element's atoms, and its marks are the means around their 10% and 90% points. Its count includes its share of the bonds, so a formally empty shell has one too.", "Energies are from the Fermi level, and states are counted down to −12 eV, or −17 for Th 6d, Cr 3d and Al 3p. A shell may have gaps between its marks, so its centre is a mean and needn't be a level. Weight in a distant band can pull a mark far out, and the centre too.", "Densities of states are of both spins, and are converged to about 5%, except beside narrow peaks and in dips. Those at the Fermi level are averaged over about 0.1 eV, so beside a steep edge they take in its tail.", "The rest of the states lies in shells that aren't named, such as most elements' outer s, or in no orbital, as between the atoms. Most metals' empty p shells aren't projected on, so their neighbours' counts and shares take in part of that weight.", "The d shell of Th is wide enough to take in part of the neighbours' states, so its weight in the filled states and at the Fermi level can be too high.", "The f shell of Th is empty in the free atom, so its count is mixed in from other states, and its weight in the filled states and at the Fermi level depends much on the projection.", "These states are calculated without spin–orbit coupling, which would split Th 5f and Th 6d.", "The remaining notes are on the crystal's structure and ground state.", "r²SCAN puts the magnetic metals Cr, Fe and Co too low in energy beside many of their compounds, so one that has been made can seem unstable, most of all where that element is among its competing phases.", "r²SCAN can give a metal moments that are too large, or that the real one lacks, and can choose the wrong order."], "structure": {"cell": {"a": 9.096, "c": 5.186}, "sites": [["Th", "2a", 0, 0, 0], ["Cr", "8f", 0.25, 0.25, 0.25], ["Al", "8i", 0.3529, 0, 0], ["Al", "8j", 0.2753, 0.5, 0]], "relaxed_in": "r²SCAN", "starting_structure": "a calculated one from the Materials Project"}, "values": {"filled_shells": {"Th 6d": {"electrons_per_atom": 3.1, "centre_eV": -2.82, "lower_mark_eV": -6.2, "upper_mark_eV": -0.7}, "Th 5f": {"electrons_per_atom": 0.5, "centre_eV": -1.79, "lower_mark_eV": -4.3, "upper_mark_eV": -0.3}, "Cr 3d": {"electrons_per_atom": 5.1, "centre_eV": -2.53, "lower_mark_eV": -4.4, "upper_mark_eV": -1.1}, "Al 3p": {"electrons_per_atom": 2.2, "centre_eV": -3.71, "lower_mark_eV": -7.7, "upper_mark_eV": -1.1}}, "states_at_the_fermi_level_per_eV_per_atom": 0.36, "mean_states_per_eV_per_atom_in_ranges_from_the_fermi_level": {"−1.5 to 0 eV": 0.39, "−0.3 to 0 eV": 0.3, "0 to 0.3 eV": 0.44, "0 to 1.5 eV": 0.79}, "shares_at_the_fermi_level_percent": {"Cr 3d": 42, "Al 3p": 26, "Th 6d": 13, "Th 5f": 4, "the rest": 15}, "states_at_the_fermi_level_per_eV_per_atom_of_its_element": {"Th 6d": 0.61, "Th 5f": 0.2, "Cr 3d": 0.48, "Al 3p": 0.15}}, "ground_state": {"method": "r²SCAN", "program": "our DFT code", "energy_above_hull_meV_per_atom": 6, "magnetic_order": "antiferromagnetic"}, "notes_on_the_results": {"notes": ["Within 1.5 eV of the Fermi level the density of states, per eV and atom and averaged over about 0.1 eV, is highest (1.17) at +1.00 eV. Within 1.5 eV of the Fermi level it is lowest (0.28) at −0.40 eV."]}, "run_times": {"this_property": ["Our DFT code, r²SCAN single point with density of states (26 atoms, 112 k-points, 832-point k-mesh for the density of states, spin-polarised): 50 s on 16 vCPUs (AMD EPYC)."]}}